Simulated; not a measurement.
{"formula": "ZrNi4Cu", "space_group": "F-43m", "property": "optical response and colour of a metal", "method": {"name": "r²SCAN", "program": "dft", "known_error": "In our tests on 21 metals, its reflectance near 633 nm missed the measured one by 4 percentage points in the median, but by 19 to 28 in copper, TiN and AuAl₂, and in an earlier test by 38 in VN."}, "notes": ["The spectrum is that of independent particles, without local fields or spin–orbit coupling. The free electrons' damping isn't calculated, but taken as 0.1 eV. The transitions between bands are smeared by 0.1 eV, and their lifetimes, which would smooth peaks and dips, are left out.", "A reflectance is a flat surface's at normal incidence, and the colour is that of its mirror reflection in daylight. They and ε are means over polarisations. The film is free-standing and has that mean ε, and the sunlight is AM1.5G. The sphere is far smaller than the wavelength, and a value for a range is a mean over photon energy. The dip is the lowest clear local minimum from 390 to 750 nm, and its place is only rough.", "The lowest plasmon is taken as the first energy at which ε₁ rises through zero with an ε₂ under 2, or under 5 if that zero is sharp. The strongest peak of energy loss can lie far higher. Over 8 eV ε₁ often grazes zero, so the plasmon can be many eV wide, and another zero could have counted. Its energy hasn't been tested against measurement."], "structure": {"cell": {"a": 6.667}, "sites": [["Zr", "4a", 0, 0, 0], ["Ni", "16e", 0.6239, 0.6239, 0.6239], ["Cu", "4c", 0.25, 0.25, 0.25]], "relaxed_in": "r²SCAN", "starting_structure": "a calculated one from the Open Quantum Materials Database"}, "values": {"unscreened_plasma_energy_of_free_electrons_eV": 3.78, "lowest_plasmon_eV": 9.98, "interband_onset_eV": null, "reflectance_percent": {"450 nm": 52, "550 nm": 60, "633 nm": 69, "650 nm": 69}, "permittivity_at_633_nm": {"ε1": -14, "ε2": 24}, "dip_in_reflectance": {"wavelength_nm": 400, "reflectance_percent": 48}, "interband_ε2": {"0.5 eV": 34, "0.75 eV": 96, "1 eV": 57, "1.25 eV": 42, "1.5 eV": 45, "2 eV": 21, "3 eV": 13, "5 eV": 9.8}, "plasmonic_quality_−ε1/ε2_at_633_nm": 0.58, "colour_CIELAB": {"L*": 83, "a*": 3, "b*": 10, "C*": 10}, "sunlight_absorbed_by_an_opaque_piece_percent": 36, "daylight_through_a_10_nm_film_percent": 24, "absorption_of_a_small_sphere_in_water_um2_per_um3": {"400 to 700 nm": 16, "700 to 1350 nm": 3.3}, "mean_interband_ε2_from_800_to_2500_nm": 58}, "ground_state": {"method": "r²SCAN", "program": "dft", "energy_above_hull_meV_per_atom": 0, "magnetic_order": "none"}, "notes_on_the_results": {"notes": ["The mean ε₁ first rises through zero at 0.41 eV, but with an ε₂ of 36 that is too damped to count as a plasmon. The lowest zero that is sharp, or has little loss, is the plasmon at 9.98 eV.", "Up to 8 eV, the mean ε₂ of the transitions between bands has a local peak of 96 at 0.8 eV. It is already over 1 at 0.3 eV, the lowest energy that is looked at, so no onset is given. A clear window, in which it stays under 1 just above the plasmon, is looked for only where the plasmon lies under 5 eV.", "The absorption of a small sphere of it in water has no strong, clear peak between 0.5 and 5 eV, but rises to 54 μm² per μm³ by 5 eV. The sphere's plasmon needs ε₁ near −3.5 and a small ε₂."]}, "run_times": {"this_property": ["r²SCAN single point with independent-particle optics (6 atoms, 9×9×9 k-mesh, 50 empty bands): 2.0 min on 4 vCPUs (AMD EPYC)."]}}